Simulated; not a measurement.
{"formula": "Ta2V3Mo", "space_group": "R-3m", "property": "relaxed structure and formation energy", "method": {"name": "r²SCAN", "program": "dft", "known_error": "On alloys and other crystals with few anions or none in our tests, it missed measured formation enthalpies by 0.05 eV per atom and volumes by 1.5% on average. Its competing phases and elements may have used one too. Put on one zero, their energies agreed within 0.13 meV per atom in nine of ten, but about one magnetic run in fifty ended in another state."}, "notes": ["A learned potential took the relaxation's first steps, and DFT finished it. No distortion of lower symmetry was looked for, except any that an order of spins or orbitals brings, so the crystal may be unstable against one.", "The values with spin–orbit coupling rest on a further run, with no atom moved. All the others leave it out.", "The hull is built from a list of measured and predicted phases of these elements, in the same method. Most of those were relaxed by a learned potential and then loosely by DFT, which in a few left the potential's cell as it was.", "In our tests the cohesive energies of 22 transition metals missed by 0.4 eV per atom on average, and a compound carries its elements' errors in proportion.", "The states at the Fermi level are averaged over about 0.1 eV.", "The formation energy is relative to bcc Ta, bcc V and bcc Mo.", "Our list of phases has no other structure of this formula, so none was compared."], "structure": {"cell": {"a": 5.098, "c": 12.331}, "sites": [["Ta", "6c", 0, 0, 0.3756], ["V", "9d", 0.5, 0, 0.5], ["Mo", "3a", 0, 0, 0]], "relaxed_in": "r²SCAN", "before_relaxation": {"source": "a calculated one from the Alexandria database", "space_group": "R-3m", "cell": {"a": 5.114, "c": 12.446}, "sites": [["Ta", "6c", 0, 0, 0.3755], ["V", "9d", 0.5, 0, 0.5], ["Mo", "3a", 0, 0, 0]]}}, "values": {"formation_energy_eV_per_atom": -0.18, "energy_above_hull_meV_per_atom": 0, "cohesive_energy_eV_per_atom": 6.11, "band_gap_eV": 0.0, "states_at_fermi_level_per_eV_per_atom": 0.33, "unenhanced_sommerfeld_coefficient_mJ_per_K2_per_mol_of_atoms": 0.78, "density_g_per_cm3": 10.96, "volume_Å3_per_atom": 15.42, "magnetic_order": "none", "formation_energy_with_spin_orbit_eV_per_atom": -0.182, "band_gap_with_spin_orbit_eV": 0.0, "states_at_fermi_level_with_spin_orbit_per_eV_per_atom": 0.38, "dimensions_of_bonding": 3, "is_polar": false, "nearest_neighbours_Å": {"V–Mo": 2.53, "Ta–V": 2.97}, "neighbours": {"Ta": "9 V (3 at 2.97 and 6 at 2.98 Å), 3 Mo at 2.99 Å and 4 Ta (1 at 3.07 and 3 at 3.12 Å)", "V": "2 Mo at 2.53 Å, 4 V at 2.55 Å and 6 Ta (2 at 2.97 and 4 at 2.98 Å) [icosahedron]", "Mo": "6 V at 2.53 Å and 6 Ta at 2.99 Å [icosahedron]"}, "lowest_mixture_of_other_formulas": [{"formula": "TaV2", "space_group": "P6_3/mmc", "share_of_atoms": 0.714, "formation_energy_eV_per_atom": -0.136, "structure_is_by_analogy": true}, {"formula": "Ta2Mo3", "space_group": "I4/mmm", "share_of_atoms": 0.238, "formation_energy_eV_per_atom": -0.199, "structure_is_from": "Alexandria"}, {"formula": "VMo", "space_group": "Pm-3m", "share_of_atoms": 0.048, "formation_energy_eV_per_atom": -0.13, "structure_is_from": "OQMD"}], "energy_above_that_mixture_meV_per_atom": -29}, "notes_on_the_results": {"notes": ["The TaV₂ in the mixture lies 15 meV per atom below a measured form, which is in space group Fd-3m (COD 1527465).", "The relaxed crystal is itself among the listed phases, one from Alexandria.", "No lower state came from starting with parallel or opposed spins."]}, "run_times": {"relaxation_and_ground_state": ["The learned potential PET-OMat, first guess at the structure, which DFT may not use (6 atoms): 11 s on 4 vCPUs (AMD EPYC).", "r²SCAN single point, 10 runs: from 4 s (6 atoms, 7×7×7 k-mesh, light settings) to 12 s (6 atoms, 1,024 k-points) on 4 vCPUs, summing to 87 s.", "r²SCAN single point, 3 runs (12 atoms, spin-polarised, light settings): from 15 s (242 k-points) to 24 s (256 k-points) on 16 vCPUs (AMD EPYC), summing to 58 s.", "r²SCAN relaxation (6 atoms, 432 k-points, 5 steps): 13 s on 4 vCPUs (AMD EPYC).", "r²SCAN single point with band energies (6 atoms, 8×8×8 k-mesh, bands at 247 k-points): 15 s on 4 vCPUs (AMD EPYC).", "r²SCAN single point with density of states (6 atoms, 6×6×6 k-mesh, 12×12×12 k-mesh for the density of states): 16 s on 4 vCPUs (AMD EPYC).", "r²SCAN+SOC single point with density of states (6 atoms, 6×6×6 k-mesh, 12×12×12 k-mesh for the density of states): 13 s on 16 vCPUs (AMD EPYC).", "Together these used 28 vCPU-minutes."]}}